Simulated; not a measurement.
{"formula": "Ag2AuSiS4", "space_group": "I-42m", "property": "relaxed structure and formation energy", "method": {"name": "r²SCAN", "program": "dft", "known_error": "On compounds other than oxides and halides in our tests, it missed measured formation enthalpies by 0.06 eV per atom and volumes by 1.6% on average. Its competing phases and elements may have used any of our builds. Put on one zero, their energies agreed within 0.13 meV per atom in nine of ten, but about one magnetic run in fifty ended in another state."}, "notes": ["A learned potential took the relaxation's first steps, and DFT finished it. No distortion of lower symmetry was looked for, except any that an order of spins or orbitals brings, so the crystal may be unstable against one.", "The values with spin–orbit coupling rest on a further run, with no atom moved. All the others leave it out.", "The hull is built from a list of measured and predicted phases of these elements, in the same method. Most of those were relaxed by a learned potential and then loosely by DFT, which in a few left the potential's cell as it was.", "In our tests the cohesive energies of 22 transition metals missed by 0.4 eV per atom on average, and a compound carries its elements' errors in proportion.", "The states at the Fermi level are averaged over about 0.1 eV.", "The formation energy is relative to fcc Ag, fcc Au, diamond Si and orthorhombic S₈.", "Our list of phases has no other structure of this formula, so none was compared."], "values": {"formation_energy_eV_per_atom": -0.294, "energy_above_hull_meV_per_atom": 92, "cohesive_energy_eV_per_atom": 3.5, "band_gap_eV": 0.0, "states_at_fermi_level_per_eV_per_atom": 0.74, "unenhanced_sommerfeld_coefficient_mJ_per_K2_per_mol_of_atoms": 1.74, "density_g_per_cm3": 5.49, "volume_Å3_per_atom": 21.52, "magnetic_order": "none", "formation_energy_with_spin_orbit_eV_per_atom": -0.293, "band_gap_with_spin_orbit_eV": 0.0, "states_at_fermi_level_with_spin_orbit_per_eV_per_atom": 0.76, "dimensions_of_bonding": 3, "is_polar": false, "nearest_neighbours_Å": {"Si–S": 2.13, "Au–S": 2.5, "Ag–S": 2.53}, "neighbours": {"Ag": "4 S at 2.53 Å [AgS₄ tetrahedron, angles 103 to 113°]", "Au": "4 S at 2.50 Å [AuS₄ tetrahedron, angles 104 to 121°]", "Si": "4 S at 2.13 Å [SiS₄ tetrahedron]", "S": "1 Si at 2.13 Å, 1 Au at 2.50 Å and 2 Ag at 2.53 Å"}, "shortest_distances_of_other_pairs_Å": {"Ag–Ag": 3.92, "Au–Si": 3.92, "Ag–Au": 3.94, "Ag–Si": 3.94}, "lowest_mixture_of_other_formulas": [{"formula": "Ag10Si3S11", "space_group": "P-1", "share_of_atoms": 0.6, "formation_energy_eV_per_atom": -0.4, "structure_is_from": "the Materials Project"}, {"formula": "AuS", "space_group": "C2/m", "share_of_atoms": 0.25, "formation_energy_eV_per_atom": -0.126, "structure_is_from": "our own calculations"}, {"formula": "SiS2", "space_group": "Ibam", "share_of_atoms": 0.15, "formation_energy_eV_per_atom": -0.759, "structure_is_from": "the Materials Project"}], "energy_above_that_mixture_meV_per_atom": 92}, "structure": {"cell": {"a": 5.549, "c": 11.182}, "sites": [["Ag", "4d", 0, 0.5, 0.25], ["Au", "2a", 0, 0, 0], ["Si", "2b", 0, 0, 0.5], ["S", "8i", 0.2224, 0.2224, 0.3908]], "relaxed_in": "r²SCAN", "before_relaxation": {"source": "a calculated one from the Alexandria database", "space_group": "I-42m", "cell": {"a": 5.599, "c": 11.268}, "sites": [["Ag", "4d", 0, 0.5, 0.25], ["Au", "2a", 0, 0, 0], ["Si", "2b", 0, 0, 0.5], ["S", "8i", 0.2221, 0.2221, 0.3906]]}}, "notes_on_the_results": {"notes": ["Through its 4 S, Ag shares corners with 4 Ag (Ag–S–Ag 102°), 4 Au and 4 Si. Through its 4 S, Au shares corners with 8 Ag and 4 Si. Through its 4 S, Si shares corners with 8 Ag and 4 Au.", "No lower state came from starting with parallel or opposed spins."]}, "run_times": {"relaxation_and_ground_state": ["The learned potential PET-MAD, first guess at the structure, which DFT may not use (8 atoms): 13 s on 4 vCPUs (AMD EPYC).", "r²SCAN single point, 8 runs: from 8 s (8 atoms, 200 k-points, light settings) to 32 s (16 atoms, 100 k-points, spin-polarised, light settings) on 4 vCPUs (AMD EPYC), summing to 2.3 min.", "r²SCAN single point (16 atoms, 128 k-points, spin-polarised, light settings): 16 s on 16 vCPUs (AMD EPYC).", "r²SCAN relaxation (8 atoms, 245 k-points, 5 steps): 22 s on 4 vCPUs (AMD EPYC).", "r²SCAN single point with band energies (8 atoms, 245 k-points, bands at 114 k-points): 22 s on 4 vCPUs (AMD EPYC).", "r²SCAN single point with density of states (8 atoms, 147 k-points, 1,176-point k-mesh for the density of states): 20 s on 4 vCPUs (AMD EPYC).", "r²SCAN+SOC single point with density of states (8 atoms, 147 k-points, 1,176-point k-mesh for the density of states): 19 s on 16 vCPUs (AMD EPYC).", "Together these used 24 vCPU-minutes."]}}